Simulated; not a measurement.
{"subject": "Diffusion of O as an interstitial, at charge 0, along the Σ5 (210)[001] symmetric tilt boundary of Si (diamond)", "series": ["Interstitials diffusing along the Σ5 (210)[001] symmetric tilt boundary of Si (diamond), in which the moving element or its charge changes", "Diffusion of O as an interstitial, at charge 0, along grain boundaries of Si (diamond), in which the boundary changes"], "method": "Plane-wave PAW r²SCAN, at a cutoff of 540 eV, with no spin–orbit coupling, zero-point energy, tunnelling or entropy. The periodic cell has 144 sites and one defect, 10.2 Å from its images. Its size is fixed, as are the atoms at its second boundary, 14.6 Å away. The perfect crystal's cell has 216 sites, and meshes that are about as dense. A learned potential proposed the defect's forms and the hops between them, some of several atoms at once, within about 4.5 Å of the boundary. An optimiser of ours then relaxed on r²SCAN's forces the forms that might be lowest, and the forms and saddles of the lowest routes, aiming at 0.03 eV/Å, on 5 k-points and with a Gaussian smearing of 0.01 eV. Those runs had no spin. For some lesser hop it found only a path that stays under the route's top, and no saddle. Hops in which atoms pass from site to site in a ring round the cell were left out. Each relaxed hop was traced from end to end, in steps that move no atom by more than about 0.7 Å, so a short one may have no points but its ends and its top. No frequencies were calculated. Each energy is a single point on 5 k-points, with a search for lower electronic states, extrapolated from a smearing of 0.01 eV. In the hybrids that search is the program's lighter one. The other methods are such single points on r²SCAN's deciding structures, on 5 k-points, scaled to their own volume of Si: HSE06 (510 eV, lengths × 0.999), DD-PBE0 (510 eV, lengths × 1.0024) and PBEsol (510 eV, lengths × 0.9978). Lengths, charges and moments are r²SCAN's. DD-PBE0 is a dielectric-dependent hybrid, whose share of exact exchange, 0.085, is one over r²SCAN's electronic permittivity of the host. Levels are means over the k-points, counted from the perfect crystal's valence edge. One with little share near the defect is the host's. A route is a chain of hops that carries O on without end, at least partly along the named direction, and its migration barrier is its highest point over that defect's lowest form. Each migration barrier counts from the lowest state in its own cell, so where the boundary binds the mover it can have a higher one than the crystal and still carry more.", "known_errors": "In random cases with a gap, a second search, twice as hard and on another potential, changed the easiest direction's value by 0.14 eV on average (10% of the mean value), and by over 0.1 eV in 2 of 12, and the other direction's by 0.05 eV on average (3% of the mean value), and by over 0.1 eV in 1 of 10. In tests, mostly of metals' grain boundaries, a new search in a cell of about twice the area changed the easiest direction's value by 0.15 eV on average (8% of the mean value), and by over 0.1 eV in 7 of 12, and the other direction's by 0.13 eV on average (6% of the mean value), and by over 0.1 eV in 3 of 11. One ordered boundary or interface at 0 K isn't a real one, which is more disordered and has many routes.", "lab_check": "Too few measurements could be compared to pass or fail our migration barriers in semiconductors. The mean error of r²SCAN was 1.39 eV for 5 activation energies of guests in polycrystalline Si, two of them of one guest (51% of their size, with 4 of ours too low). A dopant's measured one includes the cost of forming the defect that carries it, which a migration barrier doesn't. Counted instead from the dopant on its site, as we did only afterwards, As's two values are 30 and 33% too low.", "clean_boundary": {"method": "r²SCAN", "crystal": "diamond", "sigma": 5, "disorientation_deg": 36.87, "energy_J_m2": 0.424, "excess_volume_A": 0.03, "work_of_separation_J_m2": 2.96, "roomiest_hole_radius_A": 2.53, "roomiest_hole_radius_in_the_bulk_A": 2.36, "repeat_in_coincidence_cells": 1, "found_by": "A search of 1,396 trials on interatomic potentials, ranked by the learned PET-MAD, varied the grains' slide, the boundary's number of atoms and its repeat, at the crystal's composition. r²SCAN relaxed the lowest candidates, and this is the lowest of those that ended soundly, or the simplest that ties with it."}, "gap_of_the_perfect_crystal_eV": {"r²SCAN": 0.77, "HSE06": 1.14, "DD-PBE0": 0.99, "PBEsol": 0.47}, "in_the_perfect_crystal": [{"defect": "O as an interstitial", "searched": {"PET-MAD": {"starts": 53, "forms": 3, "paths": 17}, "r²SCAN": {"forms": 1, "further_tops_looked_at": 1}}, "forms": [{"form": "A", "O": {"neighbours_A": {"Si": [1.61, 1.61]}, "next_atom_beyond_those_A": 3.01, "Voronoi_volume_A3": 18.9, "Bader_charge_e": -1.73}, "levels": {"r²SCAN": {"highest_filled": {"eV": -0.15, "share_near_the_defect": 0.03}, "lowest_empty": {"eV": 0.96, "share_near_the_defect": 0.04}}, "HSE06": {"highest_filled": {"eV": -0.15, "share_near_the_defect": 0.03}, "lowest_empty": {"eV": 1.33, "share_near_the_defect": 0.04}}}, "over_the_lowest_form_eV": {"r²SCAN": 0.0}}], "main_hops": [], "lowest_route_in_any_direction": "None was finished."}], "at_the_boundary": [{"defect": "O as an interstitial", "searched": {"PET-MAD": {"starts": 116, "forms": 23, "paths": 612}, "r²SCAN": {"forms": 15, "paths": 17, "further_tops_looked_at": 53}}, "forms": [{"form": "A", "O": {"height_A": 0.0, "neighbours_A": {"Si": [1.65, 1.65]}, "next_atom_beyond_those_A": 3.01, "Voronoi_volume_A3": 19.4}, "levels": {"r²SCAN": {"highest_filled": {"eV": -0.38, "share_near_the_defect": 0.04}, "lowest_empty": {"eV": 1.08, "share_near_the_defect": 0.02}}, "HSE06": {"highest_filled": {"eV": -0.37, "share_near_the_defect": 0.04}, "lowest_empty": {"eV": 1.45, "share_near_the_defect": 0.02}}}, "over_the_lowest_form_eV": {"r²SCAN": 0.0}}, {"form": "B", "O": {"height_A": 1.75, "neighbours_A": {"Si": [1.64, 1.64]}, "next_atom_beyond_those_A": 3.07, "Voronoi_volume_A3": 18.4}, "levels": {"r²SCAN": {"highest_filled": {"eV": -0.39, "share_near_the_defect": 0.03}, "lowest_empty": {"eV": 1.09, "share_near_the_defect": 0.04}}}, "over_the_lowest_form_eV": {"r²SCAN": 0.08}}, {"form": "C", "O": {"height_A": 0.5, "neighbours_A": {"Si": [1.63, 1.64]}, "next_atom_beyond_those_A": 2.85, "Voronoi_volume_A3": 17.4}, "levels": {"r²SCAN": {"highest_filled": {"eV": -0.37, "share_near_the_defect": 0.09}, "lowest_empty": {"eV": 1.09, "share_near_the_defect": 0.04}}}, "over_the_lowest_form_eV": {"r²SCAN": 0.59}}, {"form": "D", "O": {"height_A": 0.84, "neighbours_A": {"Si": [1.64, 1.65]}, "next_atom_beyond_those_A": 2.98, "Voronoi_volume_A3": 18.9}, "levels": {"r²SCAN": {"highest_filled": {"eV": -0.37, "share_near_the_defect": 0.06}, "lowest_empty": {"eV": 1.08, "share_near_the_defect": 0.05}}}, "over_the_lowest_form_eV": {"r²SCAN": 0.63}}, {"form": "E", "O": {"height_A": 0.9, "neighbours_A": {"Si": [1.64, 1.65]}, "next_atom_beyond_those_A": 2.75, "Voronoi_volume_A3": 17.8}, "levels": {"r²SCAN": {"highest_filled": {"eV": -0.36, "share_near_the_defect": 0.11}, "lowest_empty": {"eV": 1.07, "share_near_the_defect": 0.09}}}, "over_the_lowest_form_eV": {"r²SCAN": 0.98}}, {"form": "F", "O": {"height_A": 1.08, "neighbours_A": {"Si": [1.65, 1.68]}, "next_atom_beyond_those_A": 2.77, "Voronoi_volume_A3": 15.0}, "host_atoms_well_off_their_sites": 1, "levels": {"r²SCAN": {"highest_filled": {"eV": -0.28, "share_near_the_defect": 0.23}, "lowest_empty": {"eV": 0.41, "share_near_the_defect": 0.23}}}, "over_the_lowest_form_eV": {"r²SCAN": 2.48}}], "main_hops": [{"hop": 1, "between_forms": ["A", "E"], "atoms_that_move_A": [["O", 2.29]], "O_at_the_top": {"height_A": 0.17, "neighbours_A": {"Si": [1.73, 1.77, 1.98]}, "next_atom_beyond_those_A": 3.1, "Voronoi_volume_A3": 15.5, "moment_muB": 0.03}, "levels": {"r²SCAN": {"highest_filled": {"eV": 0.18, "share_near_the_defect": 0.57}, "lowest_empty": {"eV": 0.81, "share_near_the_defect": 0.49}}}, "top_over_its_two_ends_eV": {"r²SCAN": [2.71, 1.73]}, "top_over_the_lowest_form_eV": {"r²SCAN": 2.71}}, {"hop": 2, "between_forms": ["A", "F"], "atoms_that_move_A": [["O", 1.74], ["Si", 0.81]], "O_at_the_top": {"height_A": 0.81, "neighbours_A": {"Si": [1.66, 1.68]}, "next_atom_beyond_those_A": 2.64, "Voronoi_volume_A3": 15.8, "moment_muB": 0.04}, "levels": {"r²SCAN": {"highest_filled": {"eV": -0.06, "share_near_the_defect": 0.53}, "lowest_empty": {"eV": 0.43, "share_near_the_defect": 0.53}}}, "top_over_its_two_ends_eV": {"r²SCAN": [2.72, 0.24]}, "top_over_the_lowest_form_eV": {"r²SCAN": 2.72}}, {"hop": 3, "between_forms": ["E", "C"], "atoms_that_move_A": [["O", 2.49]], "O_at_the_top": {"height_A": 0.62, "neighbours_A": {"Si": [1.73, 1.8, 1.81]}, "next_atom_beyond_those_A": 2.89, "Voronoi_volume_A3": 13.8}, "levels": {"r²SCAN": {"highest_filled": {"eV": 0.6, "share_near_the_defect": 0.53}, "lowest_empty": {"eV": 0.97, "share_near_the_defect": 0.42}}}, "top_over_its_two_ends_eV": {"r²SCAN": [1.96, 2.34]}, "top_over_the_lowest_form_eV": {"r²SCAN": 2.94}}, {"hop": 4, "between_forms": ["F", "D"], "atoms_that_move_A": [["O", 1.64], ["Si", 0.91]], "O_at_the_top": {"height_A": 1.02, "neighbours_A": {"Si": [1.75, 1.81, 2.11]}, "next_atom_beyond_those_A": 2.87, "Voronoi_volume_A3": 14.9}, "levels": {"r²SCAN": {"highest_filled": {"eV": -0.31, "share_near_the_defect": 0.23}, "lowest_empty": {"eV": 0.52, "share_near_the_defect": 0.54}}, "HSE06": {"highest_filled": {"eV": -0.27, "share_near_the_defect": 0.26}, "lowest_empty": {"eV": 0.85, "share_near_the_defect": 0.55}}}, "top_over_its_two_ends_eV": {"r²SCAN": [0.52, 2.37]}, "top_over_the_lowest_form_eV": {"r²SCAN": 3.0}}], "lowest_route_along_[001]": {"hops_in_a_repeat": 5, "repeat_A": {"[001]": 2.72, "[1-20]": 6.09}, "highest_hop": 4, "migration_barrier_eV": {"r²SCAN": 3.0, "HSE06": 3.13, "DD-PBE0": 2.84, "PBEsol": 2.43}}, "lowest_route_along_[1-20]": {"hops_in_a_repeat": 5, "repeat_A": {"[001]": 2.72, "[1-20]": 6.09}, "highest_hop": 4, "migration_barrier_eV": {"r²SCAN": 3.0, "HSE06": 3.13, "DD-PBE0": 2.84, "PBEsol": 2.43}}}], "result": {"along [001]": {"migration_barrier_eV": {"r²SCAN": 3.0, "HSE06": 3.13, "DD-PBE0": 2.84, "PBEsol": 2.43}}, "along [1-20]": {"migration_barrier_eV": {"r²SCAN": 3.0, "HSE06": 3.13, "DD-PBE0": 2.84, "PBEsol": 2.43}}, "segregation_energy_eV_negative_if_bound": {"r²SCAN": -0.82, "HSE06": -0.81, "DD-PBE0": -0.77, "PBEsol": -0.73}, "easiest_top_over_the_lowest_state_in_the_perfect_crystal_eV": {"r²SCAN": 2.18, "HSE06": 2.33, "DD-PBE0": 2.07, "PBEsol": 1.7}, "log10_rates": {"about": "The common logarithm of (kT/h) exp(−E/kT), per second, with that migration barrier as E. The prefactor is assumed, and entropies and correlation are left out, so it may be off by a few powers of ten. It's for a defect that is already there.", "at_400_C": {"easiest direction": {"r²SCAN": -9.3, "HSE06": -10.3, "DD-PBE0": -8.1, "PBEsol": -5.0, "spread": 5.3}}, "at_1000_C": {"easiest direction": {"r²SCAN": 1.5, "HSE06": 1.0, "DD-PBE0": 2.2, "PBEsol": 3.8, "spread": 2.8}}}}, "structures": {"of": "O as an interstitial, at the boundary, relaxed in r²SCAN", "cell_A": [[8.1664, 6.0868, 0.0], [-8.1664, 6.0868, 0.0], [0.0, 0.0, 29.2771]], "boundary_at_z_A": 14.64, "symbols": "Si Si Si Si Si Si Si Si Si Si Si Si Si Si Si Si Si Si Si Si Si Si Si Si Si Si Si Si Si Si Si Si Si Si Si Si Si Si Si Si Si Si Si Si Si Si Si Si Si Si Si Si Si Si Si Si Si Si Si Si Si Si Si Si Si Si Si Si Si Si Si Si Si Si Si Si Si Si Si Si Si Si Si Si Si Si Si Si Si Si Si Si Si Si Si Si Si Si Si Si Si Si Si Si Si Si Si Si Si Si Si Si Si Si Si Si Si Si Si Si Si Si Si Si Si Si Si Si Si Si Si Si Si Si Si Si Si Si Si Si Si Si Si Si O", "lowest_form_A": [[2.72, 2.88, 0.0], [-0.91, 4.26, 0.76], [0.48, 0.05, 1.11], [1.75, 1.85, 1.86], [3.69, 1.85, 27.41], [4.97, 0.05, 28.17], [0.91, 4.26, 28.52], [0.0, 8.96, 0.0], [-3.63, 10.34, 0.76], [-2.25, 6.14, 1.11], [-0.97, 7.94, 1.86], [0.97, 7.94, 27.41], [2.25, 6.14, 28.17], [-1.81, 10.34, 28.52], [5.44, 8.96, 0.0], [1.81, 10.34, 0.76], [3.2, 6.14, 1.11], [4.47, 7.94, 1.86], [6.42, 7.94, 27.41], [7.69, 6.14, 28.17], [3.63, 10.34, 28.52], [0.38, 3.62, 2.58], [1.78, 5.49, 2.94], [3.15, 1.21, 3.64], [-0.98, 3.03, 4.36], [3.12, 4.89, 4.82], [1.78, 0.6, 5.47], [0.42, 2.42, 6.14], [1.77, 4.28, 6.66], [3.12, 0.0, 7.31], [4.52, 1.8, 7.91], [3.18, 3.66, 8.44], [-0.93, 5.48, 9.12], [0.4, 1.19, 9.79], [1.8, 3.03, 10.22], [0.52, 4.86, 10.89], [4.53, 0.62, 11.6], [3.12, 2.47, 12.04], [-0.86, 4.19, 12.62], [-2.07, 6.03, 13.26], [1.8, 1.84, 13.87], [-0.01, 3.24, 14.6], [3.59, 1.85, 15.42], [2.25, 6.04, 15.75], [0.94, 4.26, 16.49], [2.3, 2.49, 17.23], [0.91, 0.6, 17.61], [-0.45, 4.88, 18.3], [3.67, 3.06, 19.02], [-0.41, 1.2, 19.49], [0.94, 5.48, 20.12], [2.29, 3.67, 20.81], [0.95, 1.8, 21.32], [2.31, 0.0, 21.99], [-1.77, 4.28, 22.62], [-0.42, 2.42, 23.14], [3.66, 0.6, 23.83], [2.33, 4.9, 24.45], [0.97, 3.03, 24.92], [2.28, 1.21, 25.64], [-1.78, 5.49, 26.33], [-0.38, 3.62, 26.7], [-2.34, 9.71, 2.57], [-0.94, 11.58, 2.95], [0.44, 7.3, 3.63], [-3.7, 9.12, 4.35], [0.39, 10.98, 4.82], [-0.94, 6.69, 5.45], [-2.29, 8.5, 6.11], [-0.95, 10.37, 6.66], [0.41, 6.09, 7.29], [1.77, 7.89, 7.95], [0.43, 9.76, 8.47], [-3.66, 11.57, 9.15], [-2.31, 7.29, 9.74], [-0.96, 9.15, 10.26], [-2.29, 10.95, 10.98], [1.81, 6.69, 11.67], [0.42, 8.58, 12.04], [-3.68, 10.32, 12.78], [-4.95, 12.13, 13.53], [-0.88, 7.94, 13.86], [-2.73, 9.26, 14.64], [0.91, 7.93, 15.41], [-0.5, 12.13, 15.75], [-1.77, 10.32, 16.5], [-0.4, 8.55, 17.23], [-1.81, 6.71, 17.68], [-3.16, 10.95, 18.29], [0.92, 9.12, 19.06], [-3.14, 7.29, 19.54], [-1.79, 11.57, 20.12], [-0.46, 9.75, 20.83], [-1.8, 7.89, 21.37], [-0.41, 6.09, 21.97], [-4.5, 10.37, 22.62], [-3.16, 8.5, 23.17], [0.94, 6.69, 23.81], [-0.4, 10.98, 24.46], [-1.75, 9.12, 24.93], [-0.43, 7.3, 25.64], [-4.51, 11.58, 26.33], [-3.11, 9.71, 26.7], [3.1, 9.71, 2.58], [4.5, 11.58, 2.95], [5.87, 7.3, 3.64], [1.75, 9.12, 4.36], [5.84, 10.98, 4.82], [4.5, 6.69, 5.47], [3.14, 8.5, 6.14], [4.49, 10.37, 6.66], [5.85, 6.09, 7.31], [7.21, 7.89, 7.96], [5.87, 9.76, 8.47], [1.78, 11.57, 9.15], [3.12, 7.28, 9.79], [4.47, 9.15, 10.25], [3.16, 10.97, 10.98], [7.22, 6.68, 11.68], [5.83, 8.55, 12.04], [1.78, 10.34, 12.78], [0.47, 12.13, 13.53], [4.53, 7.96, 13.88], [2.72, 9.33, 14.67], [6.35, 7.96, 15.4], [4.79, 12.12, 16.02], [3.57, 10.27, 16.66], [5.06, 8.55, 17.24], [3.66, 6.68, 17.6], [2.2, 10.95, 18.39], [6.41, 9.15, 19.03], [2.32, 7.28, 19.48], [3.65, 11.57, 20.15], [5.01, 9.76, 20.81], [3.67, 7.89, 21.32], [5.04, 6.09, 21.97], [0.95, 10.37, 22.62], [2.3, 8.5, 23.14], [6.39, 6.69, 23.81], [5.05, 10.98, 24.45], [3.7, 9.11, 24.91], [5.01, 7.3, 25.63], [0.94, 11.58, 26.33], [2.34, 9.71, 26.7], [-2.73, 5.42, 14.64]], "top_of_the_easiest_route_A": [[2.72, 2.88, 0.0], [-0.91, 4.26, 0.76], [0.48, 0.05, 1.11], [1.75, 1.85, 1.86], [3.69, 1.85, 27.41], [4.97, 0.05, 28.17], [0.91, 4.26, 28.52], [0.0, 8.96, 0.0], [-3.63, 10.34, 0.76], [-2.25, 6.14, 1.11], [-0.97, 7.94, 1.86], [0.97, 7.94, 27.41], [2.25, 6.14, 28.17], [-1.81, 10.34, 28.52], [5.44, 8.96, 0.0], [1.81, 10.34, 0.76], [3.2, 6.14, 1.11], [4.47, 7.94, 1.86], [6.42, 7.94, 27.41], [7.69, 6.14, 28.17], [3.63, 10.34, 28.52], [0.38, 3.62, 2.58], [1.78, 5.49, 2.95], [3.14, 1.2, 3.65], [-0.99, 3.02, 4.36], [3.1, 4.88, 4.83], [1.76, 0.6, 5.47], [0.4, 2.41, 6.15], [1.75, 4.27, 6.66], [3.1, -0.01, 7.31], [4.46, 1.8, 7.95], [3.12, 3.66, 8.48], [-1.0, 5.48, 9.04], [0.38, 1.17, 9.8], [1.73, 3.04, 10.27], [0.37, 4.9, 10.82], [4.54, 0.54, 11.66], [3.14, 2.4, 12.04], [-0.89, 4.27, 12.69], [-2.19, 6.02, 13.54], [1.92, 1.71, 13.9], [0.37, 3.34, 14.6], [3.7, 1.8, 15.44], [2.22, 6.06, 15.87], [1.04, 4.19, 16.67], [2.43, 2.43, 17.28], [0.97, 0.6, 17.61], [-0.42, 4.88, 18.36], [3.77, 3.04, 19.06], [-0.37, 1.2, 19.48], [0.98, 5.48, 20.15], [2.34, 3.67, 20.81], [0.98, 1.81, 21.32], [2.35, -0.0, 21.96], [-1.75, 4.28, 22.61], [-0.4, 2.42, 23.13], [3.69, 0.6, 23.81], [2.35, 4.89, 24.46], [0.99, 3.03, 24.92], [2.3, 1.21, 25.63], [-1.78, 5.49, 26.33], [-0.38, 3.62, 26.7], [-2.35, 9.7, 2.58], [-0.95, 11.58, 2.95], [0.42, 7.29, 3.63], [-3.71, 9.11, 4.36], [0.37, 10.98, 4.83], [-0.96, 6.7, 5.44], [-2.32, 8.5, 6.14], [-0.98, 10.37, 6.67], [0.39, 6.1, 7.26], [1.73, 7.9, 7.96], [0.38, 9.76, 8.5], [-3.7, 11.56, 9.16], [-2.34, 7.27, 9.78], [-1.05, 9.17, 10.28], [-2.38, 10.99, 11.03], [1.7, 6.71, 11.58], [0.33, 8.57, 12.03], [-3.82, 10.35, 12.82], [-5.66, 11.68, 13.53], [-0.92, 7.95, 13.88], [-2.74, 9.34, 14.64], [0.9, 7.94, 15.42], [-0.44, 12.22, 15.74], [-1.75, 10.4, 16.49], [-0.39, 8.61, 17.22], [-1.74, 6.69, 17.6], [-3.13, 10.98, 18.31], [0.98, 9.15, 19.01], [-3.06, 7.26, 19.5], [-1.75, 11.58, 20.13], [-0.4, 9.76, 20.8], [-1.73, 7.88, 21.34], [-0.36, 6.08, 21.99], [-4.46, 10.37, 22.62], [-3.12, 8.5, 23.13], [0.97, 6.69, 23.83], [-0.38, 10.98, 24.45], [-1.73, 9.12, 24.92], [-0.42, 7.29, 25.64], [-4.49, 11.58, 26.33], [-3.1, 9.7, 26.7], [3.1, 9.7, 2.58], [4.5, 11.57, 2.95], [5.86, 7.29, 3.65], [1.73, 9.12, 4.36], [5.82, 10.98, 4.83], [4.47, 6.69, 5.48], [3.11, 8.5, 6.14], [4.46, 10.36, 6.65], [5.82, 6.08, 7.32], [7.2, 7.88, 7.96], [5.83, 9.73, 8.46], [1.76, 11.55, 9.17], [3.11, 7.29, 9.78], [4.5, 9.12, 10.28], [3.15, 10.93, 10.99], [7.23, 6.66, 11.7], [5.82, 8.5, 12.12], [1.76, 10.28, 12.78], [0.49, 12.08, 13.53], [4.5, 7.75, 13.87], [2.75, 9.23, 14.62], [6.31, 7.99, 15.31], [5.03, 12.09, 15.76], [3.7, 10.3, 16.48], [5.09, 8.57, 17.21], [3.69, 6.7, 17.63], [2.31, 10.96, 18.28], [6.42, 9.14, 19.02], [2.34, 7.29, 19.49], [3.69, 11.57, 20.11], [5.03, 9.75, 20.81], [3.69, 7.89, 21.33], [5.06, 6.09, 21.97], [0.98, 10.37, 22.61], [2.32, 8.5, 23.14], [6.41, 6.69, 23.81], [5.07, 10.98, 24.45], [3.71, 9.12, 24.92], [5.02, 7.3, 25.63], [0.95, 11.58, 26.33], [2.35, 9.7, 26.7], [0.96, 4.66, 13.62]]}, "run_times": ["search for forms and paths on the learned potential PET-MAD, 2 runs (145 to 217 atoms): 46 to 4,557 s each on 16 vCPUs (AMD EPYC).", "r²SCAN relaxations of forms, paths and saddles in the DFT code, 16 runs (145 atoms): 18 to 425 s each on one H100.", "search for forms and paths on the learned potential PET-MAD, 19 runs (145 to 217 atoms): 3 to 3,444 s each on 8 vCPUs (AMD EPYC, Intel Xeon).", "force constants on the learned potential PET-MAD, from which DFT's optimiser starts, 7 runs (145 atoms): 54 to 205 s each on 8 vCPUs (AMD EPYC, Intel Xeon).", "r²SCAN single point, with a search for lower electronic states, in the DFT code, 5 runs (145 atoms): 580 to 706 s each on 8 vCPUs (AMD EPYC 9755).", "r²SCAN single point, with a search for lower electronic states, in the DFT code, in which at least one calculation stopped for want of memory, 6 runs: 345 to 1,064 s each on 8 vCPUs (AMD EPYC 9755).", "r²SCAN single point, with a search for lower electronic states, in the DFT code, 6 runs (145 to 217 atoms): 16 to 40 s each on one H100.", "HSE06 stresses of the perfect crystal, for its lattice, in the DFT code (2 atoms): 7 s on 16 vCPUs (AMD EPYC).", "HSE06 single point, with a search for lower electronic states, in the DFT code, 3 runs (145 to 217 atoms): 33 to 47 s each on one H100.", "r²SCAN electronic permittivity of the perfect crystal (2 atoms): 3 s on 16 vCPUs (AMD EPYC).", "DD-PBE0 stresses of the perfect crystal, for its lattice, in the DFT code (2 atoms): 12 s on 16 vCPUs (AMD EPYC).", "DD-PBE0 single point, with a search for lower electronic states, in the DFT code, 3 runs (145 to 217 atoms): 34 to 56 s each on one H100.", "PBEsol stresses of the perfect crystal, for its lattice, in the DFT code (2 atoms): 3 s on 16 vCPUs (AMD EPYC).", "PBEsol single point, with a search for lower electronic states, in the DFT code, in which at least one calculation stopped for want of memory, 2 runs: 397 to 515 s each on 8 vCPUs (AMD EPYC 9755).", "PBEsol single point, with a search for lower electronic states, in the DFT code, 4 runs (145 to 217 atoms): 13 to 18 s each on one H100.", "r²SCAN single point, with a search for lower electronic states, in the DFT code (144 atoms): 277 s on 16 vCPUs (AMD EPYC 9755).", "HSE06 single point, with a search for lower electronic states, in the DFT code (144 atoms): 957 s on 32 vCPUs (AMD EPYC 9755).", "DD-PBE0 single point, with a search for lower electronic states, in the DFT code (144 atoms): 921 s on 32 vCPUs (Intel Xeon 6975P-C).", "PBEsol single point, with a search for lower electronic states, in the DFT code (144 atoms): 440 s on 8 vCPUs (AMD EPYC 9755).", "r²SCAN band edges of the perfect crystal (2 atoms): 3 s on 16 vCPUs (AMD EPYC).", "HSE06 band edges of the perfect crystal (2 atoms): 4 s on 16 vCPUs (AMD EPYC).", "DD-PBE0 band edges of the perfect crystal (2 atoms): 6 s on 16 vCPUs (AMD EPYC).", "PBEsol band edges of the perfect crystal (2 atoms): 3 s on 16 vCPUs (AMD EPYC).", "r²SCAN relaxations of forms, paths and saddles in the DFT code, 6 runs (217 atoms): 401 to 16,465 s each on 16 vCPUs (AMD EPYC 9755, Intel Xeon 6975P-C, Intel Xeon Platinum 8488C).", "r²SCAN relaxations of forms, paths and saddles in the DFT code (217 atoms): 8,094 s on 32 vCPUs (AMD EPYC 9755).", "r²SCAN single point, with a search for lower electronic states, in the DFT code (216 atoms): 17 s on one H200.", "HSE06 single point, with a search for lower electronic states, in the DFT code (216 atoms): 42 s on one H200.", "DD-PBE0 single point, with a search for lower electronic states, in the DFT code (216 atoms): 54 s on one H200."]}